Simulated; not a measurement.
{"formula": "BaLa2O4", "space_group": "Pnma", "property": "surface energy and band edges", "of": {"face": "(1 0 1)", "terminations": ["O (out of BaO2), with La at 1.61 Å beneath it as cut", "O, with O at 0.14 Å, La at 0.30 Å, O at 0.66 Å, BaO (out of BaO2) at 0.96 Å and La at 1.50 Å beneath it as cut"]}, "method": {"name": "r²SCAN on a slab", "program": "dft"}, "notes": ["The cut isn't flat, but goes round some atoms.", "The cut breaks 13.0 Ba–O (2.80 to 3.11 Å) and 6.5 La–O (2.40 to 2.41 Å) bonds per nm², for the two new faces together.", "The slab's two sides differ, so its energy and stress are their means, and any pair of numbers is in the order of the terminations.", "The slab is bare and stoichiometric. A learned potential (PET-OMat) chose its cut.", "The remaining notes are on the crystal's structure and ground state.", "The gap in r²SCAN is typically 20 to 30% too narrow, by our tests."], "caution": "Some of these results are doubtful; see the notes after them.", "structure": {"cell": {"a": 10.715, "b": 3.703, "c": 12.652}, "sites": [["Ba", "4c", 0.2508, 0.25, 0.1456], ["La", "4c", 0.0733, 0.25, 0.8851], ["La", "4c", 0.0844, 0.25, 0.3886], ["O", "4c", 0.0685, 0.25, 0.5777], ["O", "4c", 0.2853, 0.25, 0.8219], ["O", "4c", 0.3726, 0.25, 0.5163], ["O", "4c", 0.4913, 0.25, 0.2837]], "relaxed_in": "r²SCAN", "starting_structure": "a calculated one from the Materials Project", "slab": {"atoms": 84, "thickness_A": 24.5, "surface_cell": {"a": 3.7, "b": 16.58, "gamma": 90.0}}}, "values": {"mean_surface_energy_J_per_m2": null, "ionisation_energy_eV": null, "electron_affinity_eV": null}, "ground_state": {"method": "r²SCAN", "program": "dft", "energy_above_hull_meV_per_atom": 0, "magnetic_order": "none"}, "notes_on_the_results": {"notes": ["As cut, the slab has an electric field inside, from a polar cut or from charge that passes between its sides, and it wasn't relaxed. Another termination of this face needn't have one. Such a field tilts a slab's levels, and makes its energy depend on its thickness. So its figures are unreliable, and none is given as a value.", "The remaining notes are on the crystal's structure and ground state.", "Learned potentials relaxed some other structures of this formula and put them higher, and DFT didn't calculate them, so one may still be lower."], "on_the_method": {"known_error": "None applies, since it gives no value."}}, "run_times": {"this_property": ["The learned potential PET-OMat, first guess at the structure, which DFT may not use (28 atoms): 8 s on 4 vCPUs (AMD EPYC).", "The learned potential PET-OMat, screening and relaxations of candidate slabs, 4 runs: from 64 s (at most 128 atoms, 1 face) to 8.4 min (at most 128 atoms, 13 faces) on 16 vCPUs, summing to 13 min.", "r²SCAN relaxation in a fixed cell, 5 runs (cell with vacuum): from 65 s (28 atoms, 10 k-points, 6 steps) to 12 min (56 atoms, 10 k-points, 11 steps) on 16 vCPUs (AMD EPYC), summing to 25 min.", "r²SCAN single point, 7 runs (28 atoms): from 16 s (24 k-points) to 1.9 min (12 k-points, cell with vacuum) on 4 vCPUs (AMD EPYC), summing to 5.0 min.", "r²SCAN single point, 6 runs: from 33 s (56 atoms, 12 k-points, cell with vacuum) to 14 min (84 atoms, 60 k-points, cell with vacuum) on 16 vCPUs (AMD EPYC), summing to 24 min.", "r²SCAN single point with band energies, 2 runs (56 atoms, 12 k-points, bands at 21 k-points, cell with vacuum): 2.1 to 3.2 min each on 16 vCPUs.", "r²SCAN single point with band energies, 2 runs (28 atoms, bands at 1 k-point): 37 s (12 k-points) and 52 s (24 k-points) on 4 vCPUs (AMD EPYC).", "HSE06 single point with band energies (28 atoms, 12 k-points, bands at 2 k-points): 2.5 min on 16 vCPUs (AMD EPYC).", "HSE06 single point, 2 runs (28 atoms, cell with vacuum): 3.0 min (4 k-points) and 9.9 min (8 k-points) on 16 vCPUs.", "Together these used 22 vCPU-hours.", "These runs were for 4 cuts of its faces together."]}}